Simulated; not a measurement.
{"formula": "AgCO2N3", "space_group": "Pbcm", "property": "Bader charges", "method": {"name": "r²SCAN, with Bader's analysis of the density", "program": "our DFT code", "known_error": "In our tests on over 100 crystals, our DFT code's and VASP's mean charges of an element differed by 0.01 e in the median, and by about 0.3 e at most, in perchlorates, where our DFT code's match a calculation with all the electrons."}, "notes": ["Sites are numbered by element in the order of the structure's list, and are given only where an element's atoms differ by 0.05 e or more.", "A Bader charge is not an oxidation state: in a salt it's usually smaller, and in an alloy it also counts how the atoms share the space.", "Our own script averages the atoms' charges, and gives any maximum of the density on a bond between two like atoms of a non-metal or metalloid to those atoms.", "The remaining notes are on the crystal's structure and ground state.", "r²SCAN puts Cu's and Ag's filled d levels too high, so such a compound's gap is typically 0.6 to 1.1 eV too narrow, and can close."], "values": {"mean_charges_e": {"Ag": 0.69, "C": 1.77, "O": -0.5, "N": -0.49}, "charges_of_unlike_sites_e": {"N1": -1.34, "N2": -0.82, "N3": 0.7}, "mean_basin_volumes_Å3": {"Ag": 20.4, "C": 6.4, "O": 15.5, "N": 12.3}}, "structure": {"cell": {"a": 5.536, "b": 12.339, "c": 5.661}, "sites": [["Ag", "4d", 0.0217, 0.2125, 0.25], ["C", "4d", 0.1734, 0.47, 0.25], ["O", "4d", 0.3861, 0.0217, 0.25], ["O", "4d", 0.5184, 0.6929, 0.25], ["N", "4d", 0.1091, 0.3804, 0.25], ["N", "4d", 0.2229, 0.5736, 0.25], ["N", "4d", 0.4657, 0.596, 0.25]], "relaxed_in": "r²SCAN", "starting_structure": "a calculated one from the Materials Project"}, "ground_state": {"method": "r²SCAN", "program": "our DFT code", "energy_above_hull_meV_per_atom": 770, "magnetic_order": "none"}, "notes_on_the_results": {"notes": ["The basins leave out 2% of the cell, where the density is under 0.001 electrons per bohr³."]}, "run_times": {"this_property": ["Our DFT code, r²SCAN single point with Bader charges (28 atoms, 100 k-points): 13 s on 16 vCPUs (AMD EPYC)."]}}